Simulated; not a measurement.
{"formula": "BaHgS2", "space_group": "Pmc2_1", "property": "an insulator's quasiparticle gap, as photoemission measures it", "method": {"name": "G₀W₀, starting from the crystal as relaxed in r²SCAN+rVV10", "program": "dft", "settings": {"start": "r²SCAN"}, "as_run": ["G₀W₀ from r²SCAN, by the DFT code, on the structure that r²SCAN+rVV10 relaxed in the DFT code, with the screening's full dependence on frequency and without spin–orbit coupling or phonons."], "by_quantity": ["band gap, least direct gap: G₀W₀ from r²SCAN"], "in_general": "One step of many-body perturbation theory corrects a starting functional's band edges for screened exchange and correlation. Excitons, phonons and spin–orbit coupling, which usually lower absorption edges, are left out. Started from r²SCAN it averaged 0.1 eV above 24 simple solids' measured gaps, and started from HSE06 0.3, scattering by 0.2. From r²SCAN, shallow filled d levels left gaps too narrow, by 1.4 eV in CuCl and 0.5 in ZnO, probably partly because our basis is incomplete. The DFT code calculates the quasiparticle levels. Our own scripts extrapolate them in plane waves and k-points, interpolate the corrections onto the crystal's denser bands, and for heavy atoms may estimate spin–orbit coupling from its effect in r²SCAN."}, "notes": ["G₀W₀ from r²SCAN, by the DFT code, on the structure that r²SCAN+rVV10 relaxed in the DFT code, with the screening's full dependence on frequency and without spin–orbit coupling or phonons."], "caution": "Some of these results are doubtful; see the notes after them.", "values": {"band_gap_by_G₀W₀_from_r²SCAN_in_eV": 2.23, "least_direct_gap_by_G₀W₀_from_r²SCAN_in_eV": 2.29, "excess_of_the_least_direct_gap_over_the_band_gap_by_G₀W₀_from_r²SCAN_in_eV": 0.06}, "structure": {"cell": {"a": 4.218, "b": 14.363, "c": 7.337}, "sites": [["Ba", "2a", 0, 0.1015, 0], ["Ba", "2a", 0, 0.3911, 0.3221], ["Hg", "2b", 0.5, 0.142, 0.5035], ["Hg", "2b", 0.5, 0.3523, 0.8395], ["S", "2a", 0, 0.2234, 0.6155], ["S", "2b", 0.5, 0.0159, 0.2745], ["S", "2b", 0.5, 0.262, 0.1067], ["S", "2b", 0.5, 0.4688, 0.6142]], "relaxed_in": "r²SCAN+rVV10", "starting_structure": "a measured one from the Crystallography Open Database"}, "notes_on_the_results": {"notes": ["Band gap by G₀W₀: 2.23 eV, indirect, from a point near k = (0.1, 0, 0) to the zone-boundary point k = (0, 0.5, 0). At their nearest, the two edges' k-points lie 0.26 Å⁻¹ apart. The least direct gap is 2.29 eV, at the zone-boundary point k = (0, 0.5, 0). Here k is in the reciprocal axes of the conventional cell.", "In r²SCAN without rVV10, G₀W₀'s two edge states lie 1.46 eV apart. With bare exact exchange in place of r²SCAN's exchange and correlation they would lie 6.9 eV apart, so screening takes back 4.7 eV. The quasiparticles' weights Z are 0.76 at the top and 0.78 at the bottom.", "Convergence: 30 k-points, with the screening and the empty bands cut off at 100 eV, give an unconverged 2.21 eV. Extrapolating the mesh, from 18 and 30 points, changes that by −0.02 eV. Extrapolating the basis, by runs with harder PAW files and cutoffs of up to 260 eV on a coarser mesh, and by a remainder that is fitted to higher cutoffs in small cells, changes it by +0.04 eV. An edge lies between the mesh's points, where the correction is interpolated. The numerical error is about ±0.08 eV, mostly from interpolating between the mesh's k-points.", "Spin–orbit coupling changes r²SCAN's gap by under 0.02 eV."], "on_the_method": {"caveats": ["An edge lies between the mesh's points, where the correction is interpolated. The numerical error is about ±0.08 eV, mostly from interpolating between the mesh's k-points."], "uncertainty_of_the_calculation": {"band gap": "0.08 eV"}}}, "run_times": {"this_calculation": ["G₀W₀@r²SCAN quasiparticle energies with their ground state, 2 runs (16 atoms): 51 s (2 k-points, 2,223 bands, 165 eV screening cutoff) and 68 s (18 k-points, 1,093 bands, 100 eV screening cutoff) on 16 vCPUs (AMD EPYC).", "G₀W₀@r²SCAN quasiparticle energies with their ground state, 2 runs (16 atoms): 81 s (2 k-points, 4,316 bands, 260 eV screening cutoff) and 2.8 min (30 k-points, 1,093 bands, 100 eV screening cutoff) on 60 vCPUs (AMD EPYC).", "G₀W₀@r²SCAN quasiparticle energies with their ground state, 2 runs (16 atoms, 2 k-points): 22 s (1,093 bands, 100 eV screening cutoff) and 35 s (1,170 bands, 105 eV screening cutoff) on 4 vCPUs (AMD EPYC).", "r²SCAN+rVV10 single point with band energies, 2 runs (16 atoms, 24 k-points): 17 s (bands at 2 k-points) and 23 s (bands at 15 k-points) on 4 vCPUs (AMD EPYC).", "r²SCAN single point, 2 runs (16 atoms): 15 s (24 k-points) and 32 s (84 k-points) on 4 vCPUs (AMD EPYC).", "r²SCAN single point with band energies (16 atoms, 24 k-points, bands at 44 k-points): 10 s on 16 vCPUs (AMD EPYC).", "r²SCAN single point with band energies, 3 runs (16 atoms, 24 k-points): from 18 s (bands at 8 k-points) to 18 s (bands at 2 k-points) on 4 vCPUs (AMD EPYC), summing to 54 s.", "r²SCAN+SOC single point with band energies (16 atoms, 24 k-points, with a search for the band edges over many further k-points): 35 s on 16 vCPUs (AMD EPYC).", "Together these used 5.1 vCPU-hours."]}}